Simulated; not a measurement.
{"formula": "Na2HgPb", "space_group": "F-43m", "property": "Seebeck coefficient against doping and temperature", "of": {"carriers": "holes"}, "method": {"name": "Boltzmann equation at a constant relaxation time, on HSE06's bands with spin–orbit coupling, as our own script fitted them to its levels and r²SCAN's", "program": "The DFT code and BoltzTraP2 26.3.1", "known_error": "In our tests on five undoped semimetals at 300 K, it had the wrong sign in two, and missed the measured coefficients by 8 to 79 μV/K, while it gave another, Fe₂VAl, a false gap of about 1 eV. In later tests with the DFT code on ScAs and WSi₂, whose bands overlap by over 1 eV, it had the right signs, and missed their small coefficients by up to 7 μV/K. Our only test on a doped crystal whose bands overlap by over 0.1 eV in r²SCAN was Cu₃SbSe₄, which is really a semiconductor, and there it missed measured coefficients by up to 370 μV/K."}, "notes": ["Each mass is that of one parabolic band with as many holes and the same conductivity or Seebeck coefficient. Those are of the holes alone, and count the undoped crystal's own among them.", "While one sign of carrier conducts, the coefficient depends on how the relaxation time changes with energy, and not on its length. The second set of values has scattering in proportion to the density of states, which in doped crystals missed measurements by more, nearly always falling short, and sometimes had the wrong sign. Among undoped semimetals it had the measured sign in CoSi, NbP, NbAs, TaAs and ScAs, but on r²SCAN's bands not in Fe₂VAl.", "Doping only moves the Fermi level in the static crystal's bands, which is crude at 10²¹ per cm³. Phonon drag and polarons are left out, and whether the crystal can be so doped or so heated isn't calculated."], "caution": "Some of these results are doubtful; see the notes after them.", "values": {"net_doping_per_cm3": [1e+18, 1e+19, 1e+20, 1e+21], "seebeck_coefficient_microvolt_per_K": {"300 K": [-23, -23, -21, 13], "600 K": [-47, -47, -42, 24], "900 K": [-65, -65, -59, 29]}, "seebeck_coefficient_with_scattering_by_density_of_states_microvolt_per_K": {"300 K": [10, 9, 4, -7], "600 K": [11, 11, 11, -6], "900 K": [14, 14, 14, -3]}, "conductivity_over_relaxation_time_1e18_per_ohm_m_s": {"300 K": [74, 73, 68, 65], "600 K": [76, 76, 71, 65], "900 K": [80, 80, 75, 68]}, "undoped_seebeck_coefficient_microvolt_per_K": {"300 K": -23, "600 K": -47, "900 K": -65}, "undoped_seebeck_coefficient_with_scattering_by_density_of_states_microvolt_per_K": {"300 K": 10, "600 K": 11, "900 K": 14}, "undoped_conductivity_over_relaxation_time_1e18_per_ohm_m_s": {"300 K": 74, "600 K": 76, "900 K": 80}, "undoped_carriers_of_each_sign_per_cm3": {"300 K": 3.5e+20, "600 K": 3.7e+20, "900 K": 4.2e+20}, "fermi_level_below_the_valence_band_top_eV": {"300 K": [1.0, 1.0, 1.03, 1.37], "600 K": [1.01, 1.02, 1.04, 1.36], "900 K": [1.04, 1.04, 1.06, 1.35]}, "conductivity_mass_in_electron_masses": {"300 K": [0.3, 0.3, 0.31, 0.43], "600 K": [0.31, 0.31, 0.32, 0.43], "900 K": [0.32, 0.32, 0.33, 0.44]}, "seebeck_mass_in_electron_masses": {"300 K": [0.25, 0.25, 0.26, 0.44], "600 K": [0.26, 0.26, 0.27, 0.46], "900 K": [0.27, 0.27, 0.28, 0.48]}, "highest_power_factor_over_relaxation_time_1e10_W_per_m_K2_s": {"300 K": 1.1, "600 K": 3.8, "900 K": 5.6}, "doping_at_that_power_factor_per_cm3": {"300 K": 1e+21, "600 K": 1e+21, "900 K": 1e+21}, "seebeck_coefficient_at_that_power_factor_microvolt_per_K": {"300 K": 13, "600 K": 24, "900 K": 29}, "overlap_of_these_bands_eV": 1.23}, "structure": {"cell": {"a": 7.365}, "sites": [["Na", "4a", 0, 0, 0], ["Na", "4c", 0.25, 0.25, 0.25], ["Hg", "4b", 0.5, 0.5, 0.5], ["Pb", "4d", 0.75, 0.75, 0.75]], "relaxed_in": "r²SCAN", "starting_structure": "a calculated one from the Materials Cloud three-dimensional crystals database, as copied in the data set Massive Atomic Diversity"}, "ground_state": {"method": "r²SCAN", "program": "dft", "energy_above_hull_meV_per_atom": 18, "magnetic_order": "none"}, "notes_on_the_results": {"notes": ["The bands are r²SCAN's, corrected by a fit to HSE06's own levels at 56 k-points. Near the edges the fit misses a point that is left out of it by about 3 meV, on average.", "The bands have an overlap of 1.23 eV, against an overlap of 1.16 eV in r²SCAN with spin–orbit coupling. A narrow gap or an overlap can change much with the method, and these results with it.", "Within 0.3 eV of their top, the valence bands have maxima at Γ (one valley).", "BoltzTraP2 interpolated the bands from 608 k-points that symmetry leaves distinct, and misses further points in and around the overlap by about 3 meV.", "If the real crystal has a gap, even HSE06 may leave it too narrow or closed, since the structure was relaxed without one, which can move the bonds that set it.", "The undoped crystal's own electrons and holes change the coefficient by 10 μV/K or more up to 10²⁰ per cm³ at 300 K, up to 10²⁰ at 600 K and up to 10²¹ at 900 K, and the second set's often at heavier doping and lower temperature too. Those values, of which some even have their sign reversed, hang on the overlap, and on giving electrons and holes the same relaxation time.", "The undoped values hang on the overlap, and the coefficient above all on the assumption that electrons and holes have the same relaxation time. At 300, 600 and 900 K the two sets disagree even in its sign, so the bands alone don't settle it.", "The highest power factor is sought among the dopings of 10¹⁷ to 10²¹ per cm³ that give the coefficient the carriers' own sign, and leave the Fermi level within 0.5 eV of the overlap. At 300, 600 and 900 K it is still rising at one of those limits. At 300, 600 and 900 K its coefficient is under 100 μV/K in size, so the carriers' own conduction of heat would leave a poor thermoelectric.", "The remaining notes are on the crystal's structure and ground state.", "Spin–orbit coupling takes the ground state's density of states at the Fermi level from 0.14 to 0.11 per eV per atom."]}, "run_times": {"this_property": ["r²SCAN+SOC single point with band energies, 5 runs (4 atoms, 8×8×8 k-mesh): from 13 s (bands at 8 k-points) to 25 s (bands at 52 k-points) on 4 vCPUs (AMD EPYC), summing to 82 s.", "r²SCAN+SOC single point with band energies, 5 runs (4 atoms, 8×8×8 k-mesh): from 12 s (bands at 126 k-points) to 15 s (bands at 116 k-points) on 16 vCPUs (AMD EPYC), summing to 66 s.", "Gaussian-process model of a hybrid's correction to the bands, 3 runs: 2 s each on 4 vCPUs (Intel Xeon), summing to 6 s.", "HSE06+SOC single point with band energies, 2 runs (4 atoms, 4×4×4 k-mesh, light settings): 40 s (bands at 20 k-points) and 44 s (bands at 28 k-points) on 16 vCPUs (AMD EPYC).", "BoltzTraP2, band interpolation and Boltzmann transport (4 atoms, 8 bands, 608 irreducible k-points): 19 s on 4 vCPUs (Intel Xeon).", "BoltzTraP2, band interpolation and search for valleys (4 atoms, 8 bands, 608 irreducible k-points): 19 s on 4 vCPUs (Intel Xeon).", "Together these used 48 vCPU-minutes."]}}